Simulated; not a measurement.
{"formula": "YbNiSi2", "space_group": "Cmcm", "property": "plasma frequency and Fermi velocity", "method": {"name": "r²SCAN", "program": "The DFT code and BoltzTraP2 26.3.1", "known_error": "In our tests on 28 metals, its plasma frequencies missed the measured ones by 13% in the median and were mostly too high, most of all in the magnets Fe and FeSn, at 1.7 and 2.6 times the measured."}, "notes": ["BoltzTraP2 interpolated the bands from 675 irreducible k-points. The sums over the Fermi surface are at 300 K, without spin–orbit coupling. The plasma frequency is Drude's, unscreened. All electrons are taken to have one mean free path λ, which isn't calculated. Correlations that make electrons heavier are left out.", "The remaining notes are on the crystal's structure and ground state.", "r²SCAN binds trivalent Yb too weakly, by about 0.6 eV for each Yb atom beyond its usual error, and divalent YbCl₂ by 0.4, in our tests against measurement. It also puts Yb's filled 4f levels too high, which narrows the gap of a compound of divalent Yb or closes it."], "caution": "The crystal's structure or ground state is in some doubt; see the notes after the results.", "structure": {"cell": {"a": 3.994, "b": 16.379, "c": 3.91}, "sites": [["Yb", "4c", 0, 0.1072, 0.25], ["Ni", "4c", 0, 0.3223, 0.25], ["Si", "4c", 0, 0.459, 0.25], ["Si", "4c", 0, 0.7506, 0.25]], "relaxed_in": "r²SCAN", "starting_structure": "a calculated one from the Materials Project"}, "values": {"plasma_frequency_eV": 4.2, "rms_fermi_velocity_1e5_m_per_s": 4.36, "resistivity_times_mean_free_path_1e-16_ohm_m2": 12.6, "lowest_plasma_frequency_eV": 3.24, "highest_plasma_frequency_eV": 4.76, "resistivity_times_mean_free_path_along_best_axis_1e-16_ohm_m2": 10.1, "resistivity_times_mean_free_path_along_worst_axis_1e-16_ohm_m2": 20.8}, "ground_state": {"method": "r²SCAN", "program": "dft", "energy_above_hull_meV_per_atom": 0, "magnetic_order": "none"}, "notes_on_the_results": {"notes": ["The plasma frequency is 4.76 eV along c, 4.45 along a and 3.24 along b, with a root mean square of 4.20. On their own k-mesh, these sums have 0.57 states per eV and atom at the Fermi level.", "The resistivity times λ is 10.1 × 10⁻¹⁶ Ω m² along c, 11.1 along a and 20.8 along b, with a harmonic mean of 12.6.", "The remaining notes are on the crystal's structure and ground state.", "Spin–orbit coupling takes the ground state's density of states at the Fermi level from 0.59 to 1.02 per eV per atom. So large a change may come from a sharp peak, and is then unreliable."]}, "run_times": {"this_property": ["r²SCAN single point with band energies (8 atoms, 360 k-points, bands at 112 k-points): 27 s on 4 vCPUs (AMD EPYC).", "r²SCAN single point with band energies, 4 runs (8 atoms, 360 k-points): from 11 s (bands at 320 k-points) to 39 s (bands at 675 k-points) on 16 vCPUs, summing to 81 s.", "BoltzTraP2, band interpolation and Boltzmann transport, 3 runs (8 atoms, 18 bands): from 13 s (112 irreducible k-points) to 16 s (264 irreducible k-points) on 4 vCPUs (AMD EPYC), summing to 43 s.", "Together these used 26 vCPU-minutes."]}}